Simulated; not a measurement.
{"fragment": "CH3N(CH3)CH2CH2N(CH2)CH2", "formula": "C6H14N2", "face": "CoSi₂(110)", "about": "Part of a network of reactions for the thermal atomic layer deposition of CoSi2 on itself. The slab was cut from the crystal at rev-vdW-DF2's lattice (a = 5.349 Å), and is 7.6 Å thick, with its lowest 60% of atoms held and Co and Si outermost. In rev-vdW-DF2 its surface energy is 16% above that of the lowest face that was tried, (111), at chemical potentials midway between those of the film's equilibria with its two neighbouring solids. In rev-vdW-DF2's tests of this slab with Cl, CO and an adatom, a finer k-mesh than the energies' moved an energy of adsorption by up to 0.03 eV (1.8%), a wider cell (where the site was the same) by 0.02 eV (1.3%), and more held layers by 0.03 eV (1.8%), where the percentages are of those energies' mean size.", "method": "Plane-wave PAW DFT. rev-vdW-DF2 made the structures and vibrations, from starts that learned potentials proposed, and r²SCAN+rVV10, optB88-vdW and RPBE are single points on those structures. optB88-vdW is close kin to rev-vdW-DF2, so their agreement shows little, and RPBE has no dispersion, so it binds large fragments too weakly. A star marks what is adsorbed. Each fragment is alone in its cell on a clean face, where a film that grows is crowded and rough. Energies are electronic, with no zero-point energy unless they say so. The slab is Co30Si60, with its lowest 54 atoms held, in a cell of 1.21 nm² by 25 Å, with a dipole correction. Its k-mesh is 2×2 shifted for structures and 3×3 shifted for energies, which are extrapolated from a Gaussian smearing of 0.2 eV. Each energy had a search for lower electronic states. rev-vdW-DF2's also tested for a magnet, and the other methods have spin only where it found one. Free molecules and solids were relaxed in rev-vdW-DF2 too, in cells and meshes of their own, and each method has one cutoff for them and the slab. Atoms count as bonded within 1.22 times the sum of their covalent radii plus 0.1 Å, and hollows of different stacking aren't told apart. Wavenumbers are with the slab held still, so by the reduced mass the stretch of a bond to one of its atoms is too low, by up to about half where that atom is much the lighter.", "search": "The learned potential PET-MAD relaxed 112 starts, which were made by docking it at random sites. It then tried 96 changes to the lowest. Another learned potential relaxed 144 more starts. DFT relaxed 5 of the proposed structures.", "known_errors": ["Against 9 binding energies of H, O and small molecules on Ru, Rh and Ir, derived from measurements, the mean absolute error was 0.33 eV (29% of the mean size) in rev-vdW-DF2, 0.49 (43%) in r²SCAN+rVV10, 0.33 (29%) in optB88-vdW and 0.29 (25%) in RPBE. In rev-vdW-DF2, all of them were too strong. RPBE's error is mostly that of NH₃ and two alkanes, which it binds too weakly or not at all. In rev-vdW-DF2, 7 differences between them of over 0.2 eV (0.61 on average) were 25% off, and 100% had the right sign. So rev-vdW-DF2 missed our pass mark (0.2 eV and 25%, with differences under 50% off and 85% right in sign). Trends between faces are barely tested. No measured case had a halogen, a precursor or a large ligand, or was on Mo or a compound.", "A random 75 early fragments were searched again, about three times as hard and from another seed. In rev-vdW-DF2 that found a state over 0.1 eV lower (3% of a mean formation energy) in 6 of them, by at most 0.8 eV. The larger ones among them had had about 50 to 65 starts on PET-MAD, where later ones have 112."], "first_starts_that_became_something_else_on_PET-MAD": {"cyclo[CH2CH2N(CH2CH2N(CH3)2)]*": 3}, "formation_energy_eV": {"reaction": "6 CH4(g) + 2 NH3(g) → CH3N(CH3)CH2CH2N(CH2)CH2* + 8 H2(g)", "rev-vdW-DF2": 4.94, "r²SCAN+rVV10": 5.41, "optB88-vdW": 4.86, "RPBE": 8.15, "range": "3.29 eV, 56% of their mean size (0.55 eV without RPBE)", "signs": "agree"}, "in_rev-vdW-DF2": {"bonded": "C to 1 Co and 1 Si; N to 1 Si; C to 1 Si; N to 1 Co", "bonds_to_the_slab_Å": {"C1–Co(s)": [2.04], "C1–Si(s)": [2.42], "N4–Si(s)": [1.92], "C5–Si(s)": [1.96], "N14–Co(s)": [2.3]}, "own_bonds_Å": {"C1–N4": 1.53, "N4–C5": 1.48, "N4–C8": 1.49, "C8–C11": 1.51, "C11–N14": 1.48, "N14–C15": 1.48, "N14–C19": 1.48}, "bader_charge_e": -1.03, "bader_charges_e": {"C1": -0.04, "N4": -1.17, "C5": -0.31, "C8": 0.29, "C11": 0.31, "N14": -0.92, "C15": 0.28, "C19": 0.29}, "work_function_eV": {"clean": 5.09, "with_it": 3.61}, "d_band_centre_of_the_bonded_atoms_when_clean_eV": -1.17, "largest_move_of_a_slab_atom_Å": 0.34, "poses_and_their_eV_above_it_on_the_structures_mesh": [["C to 1 Co and 1 Si; N to 1 Si; C to 1 Si; N to 1 Co", 0.0], ["C to 1 Si; N to 1 Si; C to 1 Co; N to 1 Co", 0.06], ["C to 1 Si (×2); N to 1 Co", 0.1], ["C to 1 Si (×2); N to 1 Co; N to 1 Si", 0.19], ["C to 1 Si; N to 1 Co (×2); C to 1 Co", 0.44]], "structure_Å": "C1 0.00 0.00 1.44; H2 -0.16 -0.53 2.39; H3 1.07 -0.08 1.18; N4 -0.23 1.49 1.68; C5 1.02 2.28 1.76; H6 0.79 3.29 2.15; H7 1.72 1.79 2.46; C8 -1.11 1.62 2.88; H9 -1.87 0.83 2.79; H10 -0.47 1.36 3.75; C11 -1.75 2.97 3.11; H12 -1.10 3.79 2.77; H13 -1.88 3.09 4.21; N14 -3.08 3.17 2.48; C15 -3.53 4.50 2.94; H16 -2.83 5.28 2.60; H17 -3.57 4.51 4.05; H18 -4.52 4.73 2.55; C19 -4.07 2.20 3.00; H20 -5.05 2.44 2.58; H21 -4.11 2.25 4.10; H22 -3.83 1.17 2.68; Co(s) -1.33 -0.71 0.07; Si(s) -1.06 1.59 -0.05; Si(s) 1.81 2.50 -0.02; Co(s) -2.90 2.96 0.19"}, "run_times": ["a search for a fragment's poses with the learned potential PET-MAD (112 atoms): 1,025 s on 16 vCPUs (Intel Xeon).", "relaxations with a learned potential, and not DFT (112 atoms): 35 s on one shared H100.", "rev-vdW-DF2 relaxation of a slab, 6 runs (90 to 112 atoms): 25 to 491 s each on 16 vCPUs (AMD EPYC, Intel Xeon).", "rev-vdW-DF2 single point on a slab, with a search for lower electronic states, 4 runs (90 to 112 atoms): 59 to 470 s each on 16 vCPUs (AMD EPYC, Intel Xeon).", "r²SCAN+rVV10 single point on a slab, with a search for lower electronic states, 2 runs (90 to 112 atoms): 132 to 340 s each on 16 vCPUs (AMD EPYC, Intel Xeon).", "optB88-vdW single point on a slab, with a search for lower electronic states, 2 runs (90 to 112 atoms): 126 to 154 s each on 16 vCPUs (Intel Xeon).", "RPBE single point on a slab, with a search for lower electronic states, 2 runs (90 to 112 atoms): 38 to 51 s each on 16 vCPUs (AMD EPYC, Intel Xeon).", "rev-vdW-DF2 force constants of an adsorbate by finite differences in the DFT code, 4 runs (112 atoms): 848 to 1,790 s each on 16 vCPUs (Intel Xeon)."]}